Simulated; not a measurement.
{"formula": "KLaVS4", "space_group": "P-1", "property": "refractive index and optical absorption", "method": {"name": "r²SCAN+rVV10 by independent particles, moved to HSE06's gap, without excitons, local fields, phonons or spin–orbit coupling", "program": "dft", "known_error": "We have no test on magnets, and in our tests on 54 other crystals with direct gaps over 1.2 eV, it missed the refractive index measured below the gap by 3% on average."}, "notes": ["HSE06 can open a false gap in a magnetic chalcogenide, pnictide or intermetallic compound of V, Cr, Fe, Co or Ni that is really a metal, or make a real gap far too wide: in one of our tests three times the measured one.", "The onsets share the error of HSE06's gap. In our tests on 44 magnetic insulators of 3d metals, HSE06 missed the measured gap, mostly an edge of absorption, by 0.7 eV on average, and was usually too wide.", "Coordinates of k are in the reciprocal axes of the conventional cell.", "The remaining notes are on the crystal's structure and ground state.", "r²SCAN+rVV10 can choose the wrong magnetic order, or give one to a crystal that really has none."], "caution": "Some of these results are doubtful; see the notes after them.", "values": {"refractive_index_at_long_wavelengths": 2.36, "electronic_permittivity": 5.59, "refractive_index_at_589_nm": 2.44, "refractive_index_at_589_nm_by_polarisation": {"at 37° from a": 2.01, "at 46° from c": 2.41, "at 49° from b": 2.88}, "birefringence_at_long_wavelengths": 0.303, "birefringence_at_589_nm": 0.87, "abbe_number": null, "onset_of_direct_absorption_at_1_per_μm_eV": 1.85, "onset_above_band_gap_eV": 0.11, "onset_of_direct_absorption_at_10_per_μm_eV": 1.96, "direct_absorption_at_589_nm_per_μm": 20, "efficiency_of_an_ideal_solar_cell_0.5_μm_thick_by_direct_absorption_percent": 23.4}, "structure": {"cell": {"a": 6.604, "b": 6.74, "c": 8.598, "alpha": 72.06, "beta": 89.4, "gamma": 86.84}, "sites": [["K", "2i", 0.2476, 0.2711, 0.4344], ["La", "2i", 0.2252, 0.229, 0.9482], ["V", "2i", 0.2576, 0.778, 0.8102], ["S", "2i", 0.0044, 0.9921, 0.2358], ["S", "2i", 0.2344, 0.596, 0.0698], ["S", "2i", 0.2543, 0.5852, 0.6494], ["S", "2i", 0.4989, 0.0027, 0.219]], "relaxed_in": "r²SCAN+rVV10", "starting_structure": "a calculated one from the Alexandria database"}, "ground_state": {"method": "r²SCAN+rVV10", "program": "dft", "energy_above_hull_meV_per_atom": 68, "magnetic_order": "ferromagnetic", "kind_of_order_is_decided_in_this_method": false}, "notes_on_the_results": {"notes": ["Every transition is moved up by 1.52 eV, which makes the least direct gap 1.85 eV, as in HSE06. The band gap in HSE06 is 1.74 eV, and without phonons nothing is absorbed between the two.", "The transition across r²SCAN+rVV10's least direct gap, at a point near k = (0.37, 0.27, 0.41), is weak: its Kane energy 2|p|²/m is 0.02 eV, as a mean over polarisations. No transition at that point up to 3.0 eV higher has a mean Kane energy of 1 eV.", "The polarisations' onsets lie close together: their spread, from where one reaches 1 per μm to where all do, is 0.04 eV.", "Up to 9 eV, the mean ε₂, smoothed by 0.1 eV, has peaks of 3.7 at 2.1 eV and 6.5 at 5.1 eV.", "Light of 589 nm lies above the direct gap, so the index there is the real part of a complex one, which we haven't tested and which can change fast with the wavelength. The mean index doesn't rise from 656 nm to 486, where it is 3.02 and 2.08, so it has no Abbe number.", "Sunlight (AM1.5G) offers 21.4 mA/cm² above the band gap of 1.74 eV, of which a film 500 nm thick on a mirror, with no reflection at its front, absorbs 17.7 by direct transitions. With only the radiative loss of a perfect absorber with that gap, a film's efficiency would be 23.4%. That is as uncertain as the absorption near the edge.", "The shift exceeds the gap that it corrects, so the strength of the absorption near the edge is uncertain. Where that absorption is strong, the index is uncertain too, even at long wavelengths. In a magnet one shift for all transitions is crude, and those within an ion's own shell, which colour many such crystals, are missing. r²SCAN+rVV10 misplaces the f levels of La, so the transitions from or to them are unreliable.", "The remaining notes are on the crystal's structure and ground state.", "The crystal's relaxation began in space group P2_1/m with 14 atoms in the primitive cell, and didn't keep that symmetry.", "The magnetic order is undecided, since an order that lay near or below parallel spins in rougher runs has no final run on this structure.", "Calculated moments can open a gap as narrow as this crystal's in one that is really a metal, as r²SCAN's do in TaSe₂, though a real gap may also be wider."]}, "run_times": {"this_property": ["HSE06 single point with band energies (14 atoms, 24 k-points, bands at 7 k-points, spin-polarised): 1.8 min on 16 vCPUs (Intel Xeon).", "r²SCAN+rVV10 single point with independent-particle optics (14 atoms, 120 k-points, 60-point k-mesh for the optics, 158 bands, k·p interpolation between the k-points, spin-polarised): 2.0 min on 16 vCPUs (Intel Xeon).", "r²SCAN+rVV10 single point with independent-particle optics (14 atoms, 120 k-points, 1 k-point for the optics, 53 empty bands, spin-polarised): 1.9 min on 16 vCPUs (Intel Xeon).", "Together these used 91 vCPU-minutes."]}}